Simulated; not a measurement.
{"material": "amorphous Ge₁₉Sb₁₈Te₅₁Se₁₂", "family": "selector and phase-change alloys", "design": {"base": "Te", "second": "Sb", "second_percent": 18, "third": "Se", "third_percent": 12, "fourth": "Ge", "fourth_percent": 19}, "nominal_atomic_percent": {"Ge": 19.0, "Sb": 18.0, "Se": 12.0, "Te": 51.0}, "method": "One cell of this glass, which learned potentials quenched from the melt and DFT then relaxed. One cell's values scatter about the glass's. The melts were cooled under a load, which was chosen to bring six trial glasses near their measured densities. So fast a quench leaves more disorder than a real glass has, and the composition may really crystallise or unmix. VASP then calculated the cells in r²SCAN+rVV10 at one k-point, without spin. A cell counts as relaxed if no force is over 0.15 eV/Å. A learned potential proposes how the ions follow a strain or a field, and directions in which it slides are pinned. That can leave one cell's modulus a fifth too high. The moduli are Voigt's averages, an upper bound. Neighbours are counted within 0.4 Å of the sum of their covalent radii but not across four-membered rings, and their means are over the atoms. The mean bond length averages each kind of bond's median. The formation energy is from the elements' crystals and molecules, whose runs had their own cutoff and k-meshes, with no correction. The electrons' responses are plain r²SCAN's. The spectrum is of independent electrons on a finer mesh, with the empty bands raised by HSE06's shift. Tauc's line is fitted where α is 100,000 to 400,000 per cm. The index is at 1550 nm, from that spectrum alone. The index leaves out the defects' absorption, below the Tauc gap or under 0.25 eV in r²SCAN. A nearly gapless cell's index can be a fifth from the others'.", "check_against_measurements": {"summary": "Against measurements on chalcogenide films and glasses, this method's mean error, and its root-mean-square error in a change, were: density 3% low and 4% (32 cases, and 1 with no value); Young's modulus 14% low and 20% (32 cases); index 7% high and 11% (18 cases); dielectric constant κ 4% high and 24% (8 cases, and 2 with no value); Tauc gap 22% low and 29% (27 cases). Over amorphous materials of all sorts, they were 1% high and 2% for 50 bond lengths, and 1% high and 13% for 53 coordination numbers. Between like materials the Tauc gap did no better than predicting no change. There were too few cases to judge dielectric constant κ. No formation energy or thermal conductivity was compared.", "properties": {"density": {"bar": "met", "least_change_taken_as_resolved": "10%"}, "Young's modulus": {"bar": "missed, with an error in a change of 20%, against a bar of 13% and 44% for predicting no change", "least_change_taken_as_resolved": "22%"}, "refractive index": {"bar": "missed, with an error in a change of 11%, against a bar of 3.5% and 22% for predicting no change", "least_change_taken_as_resolved": "13%"}, "mean bond length": {"bar": "missed, with an error in a change of 2.7% among films, against a bar of 2% and 22% for predicting no change", "least_change_taken_as_resolved": "4%"}, "mean coordination number": {"bar": "missed, with an error in a change of 13% (15% among films), against a bar of 10% and 69% for predicting no change", "least_change_taken_as_resolved": "17%"}}, "failed": {"Tauc gap, between like materials": "an error in a change of 29%, against a bar of 9% and 24% for predicting no change"}}, "atoms_in_the_cell": {"Ge": 19, "Sb": 18, "Se": 12, "Te": 51}, "density_g_per_cm3": 5.47, "youngs_modulus_gpa": 20.09, "mean_coordination": 2.8, "mean_bond_length_angstrom": 2.75, "formation_energy_ev_per_atom": -0.022, "static_dielectric_constant": 30.579, "refractive_index": 4.385, "tauc_gap_ev": 0.701, "bulk_modulus_gpa": 15.608, "shear_modulus_gpa": 7.814, "electronic_dielectric_constant": 15.7, "hse06_gap_between_levels_at_gamma_ev": 0.758, "failures": [], "structure_from_the_learned_potential": {"cubic_cell_side_angstrom": 14.765, "positions_angstrom": {"Ge": [[13.27, 9.317, 4.669], [5.494, 6.587, 9.238], [11.424, 3.451, 10.532], [4.103, 12.141, 5.881], [6.585, 10.221, 2.908], [0.289, 6.839, 2.155], [2.604, 0.528, 13.568], [4.975, 12.614, 14.171], [5.569, 9.931, 11.16], [12.417, 6.184, 5.838], [8.544, 0.575, 1.508], [3.494, 0.962, 5.004], [0.177, 4.404, 7.952], [2.816, 2.057, 8.832], [9.293, 8.744, 5.269], [8.726, 6.21, 7.533], [3.733, 9.107, 6.319], [2.318, 7.065, 10.325], [8.306, 4.426, 10.691]], "Sb": [[1.119, 3.755, 0.254], [11.347, 12.164, 5.594], [14.195, 1.391, 10.911], [10.856, 0.014, 8.507], [12.019, 13.011, 1.184], [8.903, 8.243, 12.056], [1.325, 9.498, 13.48], [13.505, 6.752, 11.72], [7.922, 13.933, 5.609], [11.134, 1.314, 4.608], [8.694, 4.899, 3.594], [4.979, 2.397, 1.11], [3.788, 13.42, 9.718], [12.127, 10.013, 13.356], [6.742, 3.359, 5.114], [0.997, 14.502, 2.572], [8.638, 12.085, 14.037], [2.418, 10.537, 2.966]], "Se": [[4.128, 12.481, 3.538], [3.841, 14.483, 0.697], [12.645, 14.142, 6.656], [8.47, 10.812, 4.539], [13.831, 9.344, 11.382], [4.898, 4.876, 3.914], [10.006, 13.844, 3.766], [8.891, 1.458, 6.345], [2.35, 5.848, 1.628], [5.564, 10.525, 6.865], [4.511, 6.193, 11.302], [12.87, 3.411, 12.359]], "Te": [[7.073, 8.648, 9.34], [6.773, 14.219, 12.564], [12.333, 13.886, 10.768], [6.152, 5.158, 1.684], [6.958, 12.689, 1.523], [6.785, 4.398, 8.506], [11.288, 7.775, 3.738], [10.205, 10.414, 1.176], [4.071, 8.418, 3.801], [12.824, 2.636, 8.464], [9.6, 4.708, 14.019], [13.594, 11.688, 3.673], [9.267, 2.007, 10.9], [13.092, 0.701, 2.278], [2.616, 13.007, 12.292], [9.231, 12.501, 7.847], [6.631, 9.29, 13.527], [10.848, 7.229, 14.154], [7.257, 1.896, 14.244], [13.157, 5.004, 1.913], [3.453, 3.032, 13.293], [3.681, 9.984, 0.477], [10.158, 2.75, 2.254], [3.007, 9.85, 10.626], [7.194, 5.482, 12.836], [0.085, 0.908, 13.95], [0.478, 7.631, 4.69], [3.557, 6.771, 7.475], [4.888, 1.237, 10.22], [10.457, 5.835, 10.063], [14.338, 9.063, 0.989], [10.188, 10.791, 11.419], [1.198, 0.017, 8.745], [10.328, 14.451, 14.164], [3.239, 3.154, 6.524], [1.354, 6.636, 12.967], [13.826, 12.297, 13.875], [1.902, 2.426, 2.629], [10.271, 4.545, 6.146], [12.888, 10.007, 7.199], [8.122, 8.44, 1.506], [13.597, 4.073, 4.468], [10.453, 8.623, 7.65], [6.506, 12.259, 10.38], [1.842, 10.965, 6.488], [14.068, 6.753, 8.914], [4.934, 14.341, 6.922], [7.253, 7.141, 5.325], [6.399, 1.117, 3.454], [1.545, 3.887, 10.195], [1.076, 14.56, 5.388]]}}, "structure_relaxed_by_dft": {"cubic_cell_side_angstrom": 14.959, "positions_angstrom": {"Ge": [[13.404, 9.354, 4.692], [5.517, 6.869, 9.255], [11.473, 3.431, 10.567], [4.218, 12.377, 5.859], [6.758, 10.438, 2.959], [0.337, 6.873, 2.227], [2.684, 0.628, 13.683], [5.022, 12.836, 14.307], [5.655, 10.118, 11.378], [12.589, 6.16, 5.903], [8.742, 0.557, 1.617], [3.547, 1.068, 5.09], [0.077, 4.491, 8.21], [2.75, 2.08, 9.008], [9.439, 8.83, 5.367], [8.804, 6.286, 7.573], [3.857, 9.312, 6.295], [2.32, 7.439, 10.503], [8.296, 4.486, 10.7]], "Sb": [[1.18, 3.791, 0.225], [11.503, 12.255, 5.736], [14.304, 1.405, 11.019], [11.083, 14.91, 8.619], [12.182, 13.172, 1.25], [9.05, 8.334, 12.167], [1.357, 9.7, 13.706], [13.834, 6.779, 12.132], [8.121, 14.066, 5.681], [11.31, 1.277, 4.707], [8.788, 4.913, 3.713], [5.176, 2.485, 1.151], [3.824, 13.602, 9.742], [12.277, 10.048, 13.719], [6.805, 3.305, 5.157], [1.05, 14.658, 2.542], [8.77, 12.319, 14.214], [2.512, 10.707, 2.947]], "Se": [[4.219, 12.672, 3.496], [3.902, 14.754, 0.636], [12.862, 14.224, 6.768], [8.759, 10.916, 4.585], [14.015, 9.359, 11.72], [4.943, 4.825, 4.039], [10.206, 13.971, 3.856], [9.071, 1.388, 6.42], [2.378, 5.834, 1.7], [5.698, 10.731, 6.806], [4.483, 6.416, 11.296], [12.854, 3.273, 12.452]], "Te": [[7.112, 8.905, 9.416], [6.94, 14.352, 12.702], [12.443, 14.084, 10.974], [6.189, 5.234, 1.822], [7.035, 12.861, 1.489], [6.76, 4.627, 8.508], [11.413, 7.754, 3.841], [10.382, 10.684, 1.302], [4.084, 8.537, 3.801], [12.907, 2.675, 8.49], [9.374, 4.765, 14.282], [13.801, 11.759, 3.84], [9.242, 2.064, 10.87], [13.308, 0.623, 2.291], [2.699, 13.298, 12.389], [9.416, 12.642, 7.979], [6.802, 9.399, 13.748], [10.912, 7.207, 14.142], [7.466, 1.909, 14.515], [13.353, 5.096, 1.953], [3.595, 3.145, 13.521], [3.76, 10.155, 0.435], [10.312, 2.762, 2.41], [3.053, 10.17, 10.858], [7.156, 5.54, 12.83], [0.122, 0.981, 13.998], [0.41, 7.649, 4.798], [3.54, 7.056, 7.545], [4.866, 1.252, 10.319], [10.495, 5.844, 10.16], [14.601, 9.112, 1.054], [10.415, 10.801, 11.643], [1.213, 14.946, 8.815], [10.523, 14.606, 14.374], [3.191, 3.2, 6.718], [1.654, 6.854, 13.171], [13.985, 12.36, 14.118], [1.793, 2.431, 2.629], [10.361, 4.553, 6.243], [12.967, 9.996, 7.237], [8.334, 8.717, 1.451], [13.771, 4.099, 4.473], [10.533, 8.651, 7.785], [6.565, 12.478, 10.521], [1.973, 11.159, 6.487], [14.078, 6.753, 9.296], [5.041, 14.549, 6.976], [7.373, 7.255, 5.389], [6.523, 1.085, 3.466], [1.46, 3.886, 10.418], [1.118, 14.798, 5.371]]}}, "run_times": ["melt and quench on a learned NEP in LAMMPS, and an anneal on PET-MAD-S 1.6, 6 runs (100 atoms): 1,103 to 1,440 s each on 4 vCPUs (AMD EPYC).", "r²SCAN+rVV10 relaxation in VASP, 6 runs (100 atoms): 530 to 1,922 s each on 16 vCPUs (AMD EPYC, Intel Xeon).", "r²SCAN response to a field in VASP, 4 runs (100 atoms): 2,557 to 9,068 s each on 16 vCPUs (AMD EPYC, Intel Xeon).", "r²SCAN+rVV10 force constants in VASP, 3 runs (100 atoms): 520 to 879 s each on 16 vCPUs (AMD EPYC, Intel Xeon).", "r²SCAN+rVV10 elastic constants in VASP, 6 runs (100 atoms): 870 to 1,711 s each on 16 vCPUs (AMD EPYC, Intel Xeon).", "HSE06 levels in VASP, 4 runs (100 atoms): 185 to 450 s each on 16 vCPUs (AMD EPYC, Intel Xeon).", "r²SCAN optical spectrum in VASP, 4 runs (100 atoms): 721 to 1,063 s each on 16 vCPUs (AMD EPYC)."]}